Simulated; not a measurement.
{"formula": "Y2Ir3AuGe4", "space_group": "P-4m2", "property": "electric field gradients and quadrupole couplings", "method": {"name": "r²SCAN", "program": "dft", "known_error": "These runs use's own PAW data, which differ from the ground state's."}, "notes": ["The gradients are for atoms at rest. Vzz is the tensor's principal value of largest size. A coupling is the size of eQVzz/h, for the isotope's tabulated quadrupole moment Q (Stone, IAEA, INDC(NDS)-0833, 2021). A site's number counts its element's sites in the structure's order.", "Spin–orbit coupling is left out, which can move the gradients at and beside Ir and Au. In our tests it moved some heavy elements' by next to nothing, and Bi's in Bi₂Se₃ by over half."], "values": {"sites": {"Y": {"Vzz_1e21_V_per_m2": 3.88, "asymmetry": 0.37}, "Ir1": {"Vzz_1e21_V_per_m2": -13.2, "asymmetry": 0.0, "isotope": "191Ir", "quadrupole_coupling_size_MHz": 260, "highest_NQR_line_MHz": 130}, "Ir2": {"Vzz_1e21_V_per_m2": -1.28, "asymmetry": 0.72, "isotope": "191Ir", "quadrupole_coupling_size_MHz": 25.3, "highest_NQR_line_MHz": 13.7}, "Au": {"Vzz_1e21_V_per_m2": 11.7, "asymmetry": 0.0, "Vzz_axis": "along c", "isotope": "197Au", "quadrupole_coupling_size_MHz": 155, "highest_NQR_line_MHz": 77.3}, "Ge1": {"Vzz_1e21_V_per_m2": -3.76, "asymmetry": 0.0, "isotope": "73Ge", "quadrupole_coupling_size_MHz": 17.8, "highest_NQR_line_MHz": 2.97}, "Ge2": {"Vzz_1e21_V_per_m2": -4.18, "asymmetry": 0.0, "isotope": "73Ge", "quadrupole_coupling_size_MHz": 19.8, "highest_NQR_line_MHz": 3.3}, "Ge3": {"Vzz_1e21_V_per_m2": 6.63, "asymmetry": 0.66, "isotope": "73Ge", "quadrupole_coupling_size_MHz": 31.4, "highest_NQR_line_MHz": 5.05}}}, "structure": {"cell": {"a": 4.237, "c": 10.162}, "sites": [["Y", "2g", 0, 0.5, 0.2613], ["Ir", "1a", 0, 0, 0], ["Ir", "2g", 0, 0.5, 0.6246], ["Au", "1b", 0.5, 0.5, 0], ["Ge", "1c", 0.5, 0.5, 0.5], ["Ge", "1d", 0, 0, 0.5], ["Ge", "2g", 0, 0.5, 0.8589]], "relaxed_in": "r²SCAN", "starting_structure": "a calculated one from the Alexandria database"}, "ground_state": {"method": "r²SCAN", "program": "dft", "energy_above_hull_meV_per_atom": 77, "magnetic_order": "none"}, "notes_on_the_results": {"notes": ["By Löwdin's projections in the DFT code, Au's d orbitals hold 9.55 electrons, and dxy + dx²−y² − (dxz + dyz)/2 − dz² is +0.01, with z along the axis of Vzz. These counts move charge from anions to cations, so they compare only between sites with like neighbours, and to about 0.03 electron. A positive imbalance makes Vzz more positive, but uneven p orbitals, which aren't counted, often outweigh it.", "The gradient at Au is less sure than the known error says. Those of linear gold(I) were 11 to 38% too small, and those of square-planar gold(III) up to 1.9 mm/s off, most of all where the measured one is near zero.", "The gradient at Ir1 and Ir2 is less sure than the known error says.", "At Y, Ir1, Ir2, Ge1, Ge2 and Ge3, a coarser mesh of k-points may change the gradient by up to a quarter, or by 0.04 × 10²¹ V/m² where it is small."]}, "run_times": {"this_property": ["r²SCAN single point with electric field gradients (10 atoms, 2,250 k-points): 2.0 min on 4 vCPUs (Intel Xeon).", "r²SCAN single point with electric field gradients on a coarser k-mesh as a check (10 atoms, 1,024 k-points): 85 s on 4 vCPUs (Intel Xeon).", "r²SCAN single point (10 atoms, 486 k-points): 37 s on 4 vCPUs (AMD EPYC).", "Together these used 16 vCPU-minutes."]}}